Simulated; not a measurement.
{"formula": "Mg8Ga2Al", "space_group": "Immm", "property": "electric field gradients and quadrupole couplings", "method": {"name": "r²SCAN", "program": "dft", "known_error": "In our tests on 74 crystals, 83 quadrupole couplings of various elements lay typically 10% from the measured ones, and within 25% four times in five, though small ones can be far off."}, "notes": ["The gradients are for atoms at rest. Vzz is the tensor's principal value of largest size. A coupling is the size of eQVzz/h, for the isotope's tabulated quadrupole moment Q (Stone, IAEA, INDC(NDS)-0833, 2021). A site's number counts its element's sites in the structure's order."], "caution": "Some of these results are doubtful; see the notes after them.", "values": {"sites": {"Mg1": {"Vzz_1e21_V_per_m2": -0.74, "asymmetry": 0.98, "isotope": "25Mg", "quadrupole_coupling_size_MHz": 3.54, "highest_NQR_line_MHz": 0.94}, "Mg2": {"Vzz_1e21_V_per_m2": 0.4, "asymmetry": 0.2, "isotope": "25Mg", "quadrupole_coupling_size_MHz": 1.91, "highest_NQR_line_MHz": 0.568}, "Mg3": {"Vzz_1e21_V_per_m2": 0.82, "asymmetry": 0.22, "isotope": "25Mg", "quadrupole_coupling_size_MHz": 3.93, "highest_NQR_line_MHz": 1.17}, "Ga": {"Vzz_1e21_V_per_m2": -2.92, "asymmetry": 0.8, "isotope": "69Ga", "quadrupole_coupling_size_MHz": 12.1, "highest_NQR_line_MHz": 6.64}, "Al": {"Vzz_1e21_V_per_m2": 0.43, "asymmetry": 0.81, "Vzz_axis": "along a", "isotope": "27Al", "quadrupole_coupling_size_MHz": 1.53, "highest_NQR_line_MHz": 0.418}}}, "structure": {"cell": {"a": 4.575, "b": 7.215, "c": 13.703}, "sites": [["Mg", "4g", 0, 0.2926, 0], ["Mg", "4i", 0, 0, 0.1548], ["Mg", "8l", 0, 0.2238, 0.3413], ["Ga", "4j", 0.5, 0, 0.3178], ["Al", "2b", 0, 0.5, 0.5]], "relaxed_in": "r²SCAN", "starting_structure": "a calculated one from the Alexandria database"}, "ground_state": {"method": "r²SCAN", "program": "dft", "energy_above_hull_meV_per_atom": 38, "magnetic_order": "none"}, "notes_on_the_results": {"notes": ["At Al, a coarser mesh of k-points changes the gradient by 6%.", "By Löwdin's projections, Al's p orbital along the axis of Vzz holds 1.25 electrons, and the two across it 1.27 each on average. These counts move charge from anions to cations, so they compare only between sites with like neighbours, and to about 0.03 electron. In our tests an imbalance of under 0.2 electron followed the gradient poorly.", "At Mg1, Mg2, Mg3 and Ga, a coarser mesh of k-points may change the gradient by up to a quarter, or by 0.04 × 10²¹ V/m² where it is small.", "Where the asymmetry is near 1, Vzz's sign and axis say little."]}, "run_times": {"this_property": ["r²SCAN single point with electric field gradients, 2 runs (11 atoms): 6 s (432 k-points) and 13 s (960 k-points) on 16 vCPUs (AMD EPYC).", "r²SCAN single point (11 atoms, 432 k-points): 11 s on 16 vCPUs (AMD EPYC).", "Together these used 8.0 vCPU-minutes."]}}